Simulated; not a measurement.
{"material": "amorphous Ge₄₄Sb₂₅Se₃₁", "family": "infrared chalcogenide glasses", "design": {"base": "Ge", "second": "Se", "second_percent": 31, "third": "Sb", "third_percent": 25, "fourth": null, "fourth_percent": 0}, "nominal_atomic_percent": {"Ge": 44.0, "Sb": 25.0, "Se": 31.0}, "method": "One cell of this glass, which learned potentials quenched from the melt and DFT then relaxed. One cell's values scatter about the glass's. The melts were cooled under a load, which was chosen to bring six trial glasses near their measured densities. So fast a quench leaves more disorder than a real glass has, and the composition may really crystallise or unmix. VASP then calculated the cells in r²SCAN+rVV10 at one k-point, without spin. A cell counts as relaxed if no force is over 0.15 eV/Å. A learned potential proposes how the ions follow a strain or a field, and directions in which it slides are pinned. That can leave one cell's modulus a fifth too high. The moduli are Voigt's averages, an upper bound. Neighbours are counted within 0.4 Å of the sum of their covalent radii but not across four-membered rings, and their means are over the atoms. The mean bond length averages each kind of bond's median. The formation energy is from the elements' crystals and molecules, whose runs had their own cutoff and k-meshes, with no correction. The electrons' responses are plain r²SCAN's. The spectrum is of independent electrons on a finer mesh, with the empty bands raised by HSE06's shift. Tauc's line is fitted where α is 100,000 to 400,000 per cm. The index is at 1550 nm, from that spectrum alone. The index leaves out the defects' absorption, below the Tauc gap or under 0.25 eV in r²SCAN. A nearly gapless cell's index can be a fifth from the others'.", "check_against_measurements": {"summary": "Against measurements on chalcogenide films and glasses, this method's mean error, and its root-mean-square error in a change, were: density 3% low and 4% (32 cases, and 1 with no value); Young's modulus 14% low and 20% (32 cases); index 7% high and 11% (18 cases); dielectric constant κ 4% high and 24% (8 cases, and 2 with no value); Tauc gap 22% low and 29% (27 cases). Over amorphous materials of all sorts, they were 1% high and 2% for 50 bond lengths, and 1% high and 13% for 53 coordination numbers. Between like materials the Tauc gap did no better than predicting no change. There were too few cases to judge dielectric constant κ. No formation energy or thermal conductivity was compared.", "properties": {"density": {"bar": "met", "least_change_taken_as_resolved": "10%"}, "Young's modulus": {"bar": "missed, with an error in a change of 20%, against a bar of 13% and 44% for predicting no change", "least_change_taken_as_resolved": "22%"}, "refractive index": {"bar": "missed, with an error in a change of 11%, against a bar of 3.5% and 22% for predicting no change", "least_change_taken_as_resolved": "13%"}, "mean bond length": {"bar": "missed, with an error in a change of 2.7% among films, against a bar of 2% and 22% for predicting no change", "least_change_taken_as_resolved": "4%"}, "mean coordination number": {"bar": "missed, with an error in a change of 13% (15% among films), against a bar of 10% and 69% for predicting no change", "least_change_taken_as_resolved": "17%"}}, "failed": {"Tauc gap, between like materials": "an error in a change of 29%, against a bar of 9% and 24% for predicting no change"}}, "atoms_in_the_cell": {"Ge": 45, "Sb": 26, "Se": 32}, "density_g_per_cm3": 5.209, "youngs_modulus_gpa": 37.309, "mean_coordination": 3.243, "mean_bond_length_angstrom": 2.591, "formation_energy_ev_per_atom": 0.008, "refractive_index": 4.513, "tauc_gap_ev": 0.343, "bulk_modulus_gpa": 27.584, "shear_modulus_gpa": 14.636, "hse06_gap_between_levels_at_gamma_ev": 0.583, "failures": ["It gave no response to a field. Its Born charges missed their sum rule by over 0.1 e an atom, as a stalled run's can, and it is left out."], "structure_from_the_learned_potential": {"cubic_cell_side_angstrom": 14.176, "positions_angstrom": {"Ge": [[1.456, 11.956, 8.553], [4.272, 5.679, 9.372], [5.941, 0.775, 5.284], [9.554, 2.963, 0.926], [11.37, 0.945, 12.432], [1.89, 10.3, 6.744], [6.644, 6.543, 9.204], [5.397, 12.325, 8.485], [3.316, 1.172, 0.519], [12.973, 9.309, 8.777], [6.461, 12.77, 6.357], [0.491, 6.429, 3.867], [8.823, 4.891, 2.379], [10.08, 6.214, 6.503], [3.744, 0.76, 10.835], [6.367, 6.301, 12.957], [2.273, 9.865, 3.477], [13.533, 12.964, 7.601], [11.085, 10.844, 9.326], [4.06, 6.628, 5.52], [4.79, 13.397, 13.98], [7.813, 10.274, 0.09], [7.646, 6.561, 0.927], [6.417, 9.991, 11.055], [5.338, 11.599, 2.874], [0.023, 13.339, 4.356], [8.744, 3.378, 12.721], [7.464, 7.721, 11.216], [3.601, 9.055, 5.419], [12.243, 5.659, 7.576], [0.209, 6.466, 6.402], [2.414, 1.383, 7.453], [5.256, 14.083, 3.092], [10.594, 13.642, 0.099], [2.768, 4.639, 13.198], [1.7, 0.242, 12.036], [7.901, 5.43, 7.405], [10.726, 10.23, 11.719], [6.575, 6.097, 5.408], [7.937, 2.993, 7.738], [13.592, 12.086, 11.972], [0.769, 5.738, 10.383], [7.338, 8.167, 4.144], [3.351, 13.646, 8.735], [13.348, 7.261, 13.399]], "Sb": [[9.554, 8.328, 0.595], [13.933, 4.578, 2.047], [9.042, 0.57, 2.083], [3.806, 7.08, 13.384], [8.293, 2.077, 5.208], [10.034, 7.657, 11.967], [13.317, 0.95, 1.952], [8.659, 10.662, 8.223], [7.459, 12.351, 10.26], [14.046, 8.82, 2.721], [12.522, 3.662, 4.379], [5.902, 10.333, 5.122], [1.118, 3.017, 9.288], [2.56, 3.334, 3.375], [2.606, 5.249, 7.247], [12.511, 6.918, 9.931], [4.196, 2.776, 5.976], [10.102, 2.381, 9.39], [4.234, 3.601, 1.055], [9.117, 12.015, 12.807], [4.377, 9.933, 9.318], [3.559, 3.461, 10.817], [2.852, 7.496, 10.701], [9.891, 8.93, 3.764], [10.731, 6.01, 3.908], [13.736, 9.082, 6.228]], "Se": [[0.111, 0.778, 10.347], [2.895, 0.425, 2.815], [7.622, 11.458, 2.141], [8.863, 1.13, 12.014], [5.711, 0.216, 11.94], [5.826, 2.194, 8.45], [12.57, 12.778, 1.189], [6.009, 7.722, 2.204], [1.757, 12.186, 12.788], [6.458, 3.989, 12.286], [1.058, 8.204, 0.49], [0.386, 4.956, 12.703], [5.633, 10.081, 13.3], [10.215, 8.599, 6.393], [11.849, 2.649, 0.148], [2.108, 11.928, 4.898], [6.371, 0.79, 1.15], [1.105, 1.653, 13.828], [5.805, 8.341, 7.808], [8.821, 12.722, 6.611], [11.43, 1.314, 3.728], [3.559, 10.618, 1.619], [12.635, 10.103, 13.139], [11.721, 13.159, 9.158], [12.043, 3.28, 7.828], [12.006, 6.263, 1.097], [2.894, 6.125, 3.416], [0.241, 0.786, 6.377], [10.102, 4.439, 11.017], [7.0, 4.074, 3.865], [12.509, 12.109, 5.621], [0.519, 10.414, 10.172]]}}, "structure_relaxed_by_dft": {"cubic_cell_side_angstrom": 14.189, "positions_angstrom": {"Ge": [[1.329, 12.209, 8.886], [4.193, 5.394, 9.316], [6.158, 0.585, 5.265], [9.567, 2.976, 0.868], [11.467, 0.934, 12.468], [2.026, 10.425, 7.007], [6.537, 6.527, 9.197], [5.507, 12.319, 8.522], [3.347, 1.204, 0.477], [13.055, 9.317, 8.886], [6.548, 12.556, 6.341], [0.548, 6.492, 3.93], [8.891, 4.874, 2.378], [10.161, 6.401, 6.344], [3.787, 0.617, 10.879], [6.378, 6.294, 12.95], [2.25, 9.968, 3.632], [13.523, 12.939, 7.485], [11.182, 10.862, 9.392], [4.017, 6.585, 5.747], [4.988, 13.462, 14.014], [7.499, 10.02, 0.027], [7.684, 6.499, 0.904], [6.324, 10.15, 11.011], [5.284, 11.611, 2.758], [0.124, 13.413, 4.375], [8.822, 3.428, 12.658], [7.308, 7.835, 11.222], [3.546, 9.038, 5.55], [12.268, 5.782, 7.53], [0.292, 6.456, 6.468], [2.328, 1.442, 7.693], [5.25, 14.084, 3.093], [10.523, 13.598, 0.036], [2.775, 4.671, 13.239], [1.805, 14.145, 12.11], [8.006, 5.625, 7.382], [10.675, 10.272, 11.762], [6.571, 6.172, 5.406], [8.015, 3.167, 7.68], [13.592, 11.998, 12.029], [0.679, 5.796, 10.621], [7.359, 8.207, 4.066], [3.426, 13.621, 8.707], [13.313, 7.585, 13.423]], "Sb": [[9.693, 8.197, 0.486], [0.002, 4.439, 2.229], [9.009, 0.562, 2.009], [3.798, 7.09, 13.244], [8.385, 2.105, 5.192], [9.867, 7.724, 11.757], [13.307, 0.916, 1.996], [8.768, 10.419, 8.37], [7.694, 12.458, 10.162], [14.011, 8.927, 2.889], [12.614, 3.674, 4.477], [5.81, 10.327, 4.987], [0.869, 3.346, 9.499], [2.592, 3.547, 3.391], [2.38, 4.791, 7.236], [12.478, 6.903, 9.946], [4.451, 2.459, 6.21], [10.113, 2.412, 9.326], [4.235, 3.671, 1.053], [8.963, 11.883, 12.909], [4.362, 9.989, 9.197], [3.345, 3.321, 10.907], [2.863, 7.373, 10.525], [9.816, 9.097, 3.527], [10.873, 6.164, 3.719], [13.93, 9.095, 6.385]], "Se": [[0.21, 0.018, 10.365], [2.912, 0.467, 2.792], [7.515, 11.532, 1.938], [8.975, 1.188, 11.916], [5.845, 0.223, 11.931], [5.9, 2.341, 8.482], [12.43, 12.766, 1.299], [6.03, 7.743, 2.101], [1.684, 11.998, 13.056], [6.54, 4.032, 12.131], [0.999, 8.338, 0.657], [0.407, 5.06, 12.952], [5.287, 10.364, 13.143], [10.204, 8.788, 6.17], [11.872, 2.657, 0.139], [2.188, 12.042, 5.042], [6.422, 0.946, 1.216], [1.132, 1.578, 13.728], [5.858, 8.381, 7.755], [8.9, 12.349, 6.565], [11.447, 1.428, 3.743], [3.427, 10.597, 1.645], [12.468, 10.065, 13.371], [11.645, 13.197, 8.985], [11.999, 3.396, 7.718], [11.7, 6.399, 0.818], [2.986, 6.274, 3.442], [0.181, 0.822, 6.39], [10.271, 4.441, 10.967], [7.073, 4.066, 3.88], [12.583, 12.073, 5.473], [0.555, 10.323, 10.349]]}}, "run_times": ["melt and quench on a learned NEP in LAMMPS, and an anneal on PET-MAD-S 1.6, 6 runs (97 to 103 atoms): 957 to 1,499 s each on 4 vCPUs (AMD EPYC).", "r²SCAN+rVV10 relaxation in VASP, 6 runs (97 to 103 atoms): 545 to 1,735 s each on 16 vCPUs (AMD EPYC).", "r²SCAN response to a field in VASP, with no result: 9,550 s on 16 vCPUs (AMD EPYC).", "r²SCAN+rVV10 elastic constants in VASP, 6 runs (97 to 103 atoms): 728 to 1,429 s each on 16 vCPUs (AMD EPYC).", "HSE06 levels in VASP, 4 runs (97 to 103 atoms): 127 to 262 s each on 16 vCPUs (AMD EPYC).", "r²SCAN optical spectrum in VASP, 4 runs (97 to 103 atoms): 606 to 827 s each on 16 vCPUs (AMD EPYC).", "r²SCAN response to a field in VASP, 3 runs (97 to 103 atoms): 1,941 to 5,435 s each on 16 vCPUs (AMD EPYC).", "r²SCAN+rVV10 force constants in VASP, 2 runs (97 to 103 atoms): 530 to 867 s each on 16 vCPUs (AMD EPYC)."]}